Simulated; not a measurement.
{"formula": "Fe3Ge4", "space_group": "C2/m", "property": "magnetic moments under pressure", "method": {"name": "r²SCAN, from cells of slightly less and more volume with the shape and atoms relaxed, at 0 K", "program": "dft", "known_error": "In our tests of r²SCAN on three strongly magnetic metals, the net moment's fall with pressure was within 12% of the measured one in two of them, but three times too small in YFe₂, and in 29 crystals whose d ln m/d ln V was 1 or more, another meta-GGA found no magnetic order in half, and typically differed by a factor of two in the rest."}, "notes": ["The remaining notes are on the crystal's structure and ground state.", "r²SCAN puts the magnetic metals Cr, Fe and Co too low in energy beside many of their compounds, so one that has been made can seem unstable, most of all where that element is among its competing phases.", "r²SCAN can give a metal moments that are too large, or that the real one lacks, and can choose the wrong order."], "structure": {"cell": {"a": 11.506, "b": 3.838, "c": 4.908, "beta": 105.96}, "sites": [["Fe", "2a", 0, 0, 0], ["Fe", "4i", 0.2091, 0, 0.3562], ["Ge", "4i", 0.1786, 0, 0.8362], ["Ge", "4i", 0.4388, 0, 0.675]], "relaxed_in": "r²SCAN", "starting_structure": "a guess, made by putting other elements into a known structure and scaling its cell"}, "values": {"log_moment_slope_with_log_volume": 1.19, "hydrostatic_bulk_modulus_GPa": 106}, "ground_state": {"method": "r²SCAN", "program": "dft", "energy_above_hull_meV_per_atom": 89, "magnetic_order": "antiferromagnetic"}, "notes_on_the_results": {"notes": ["With 2% less and more volume (steps of 0.02 in ln V), and the shape and atoms relaxed, in the same magnetic order, the pressure changes by +2.22 and −2.02 GPa, which is a bulk modulus of 106 GPa. Each 1% of volume changes a by 0.34%, b by 0.42% and c by 0.23%, and the angles too.", "The integral of the spin density's size, which is 1.14 μB per atom, changes by −2.40% when squeezed and by +2.36% when stretched, so d ln m/d ln V is 1.19."]}, "run_times": {"this_property": ["r²SCAN relaxation in a fixed cell, 9 runs (14 atoms, 480 k-points, spin-polarised): from 35 s (3 steps) to 57 s (4 steps) on 16 vCPUs (AMD EPYC), summing to 7.2 min."]}}